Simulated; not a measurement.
{"what": "the Ta 4f XPS line, atom by atom", "series": ["the Ta 4f line in this stack, by the atom's bonds and depth, with typical atoms of the commonest and the most unlike bondings", "the Ta 4f line of Ta in each bonding at an interface, from that of the TaC electrode there, by the stack"], "stack": "monoclinic HfO₂(001) between TaC(001) electrodes", "model": "The clean cell has 310 atoms and an area of 132 Å², with sides of 11.5 and 11.6 Å. It repeats the electrode and the oxide with no vacuum, so it's a shorted capacitor with two interfaces, whose outer planes of metal are 19.3 Å apart. The electrode is 5 atomic planes of rock-salt TaC(001). It's strained by +1.8% and +0.5% in the plane, to fit the oxide, which has r²SCAN's lattice. The oxide has its exact formula, with no further oxygen for the electrode. From interface 1 to 2, its planes of 10 cations have 13, 17, 20, 20, 20, 18 and 12 O atoms before, between and after them. The electrode has drawn O outwards, so that the oxide's outer layers are rebuilt and have O vacancies of their own. The learned potential PET-MAD annealed its faces from 2200 K, with springs that kept the electrode whole and the layers from mixing. r²SCAN took the lowest of 2 such stacks, tried 14 local disturbances on it (none of the last round lowered it by over 0.06 eV), and relaxed its atoms and period. It is one model, and a real interface has many structures. ", "method": "XPS binding energies by ΔSCF in VASP 6.6.1, with plane waves to 420 eV and PAW potentials, in the meta-GGA r²SCAN, the meta-GGA LAK and the GGA PBEsol, each self-consistent. A binding energy is the total energy with one core electron taken from one atom, less the ground state's, with the atoms held. The valence electrons relax about the hole. The hole is spherical and has no spin, and the other core electrons are frozen, so there are no multiplets, spin–orbit splittings, satellites or widths. The structures were relaxed beforehand in our DFT code's r²SCAN. The runs have the one k-point (¼, ¼, 0), 0.2 eV of Gaussian smearing and no spin. The electron goes to the Fermi level, so the cell stays neutral. The hole's periodic images are removed by this study's own model of a Gaussian charge between grounded plates, with the oxide's calculated optical permittivity. The metal's electrons screen the hole, partly on its own atom, whose gain is counted in the bands within about 1 eV of the Fermi level. Holes are made only in the metal and within about 5.5 Å of it, since in so small a cell a further one and its images can pull the oxide's conduction band down to the Fermi level. The PAW files are C, Hf_sv_GW, O and Ta_sv_GW. Where mixing didn't settle, a run went on by direct minimisation, and any error from FEXCP is that first try's.", "known_errors": "Against measurements, this study's HSE06 values (r²SCAN's at metals) were off on average by 0.32 eV (28.4%) in 55 shifts of atoms at interfaces or defects (with the right sign in 50 of the 51 of 0.3 eV or more), 0.33 eV (12.1%) in 16 shifts between layers (with the right sign in 16 of the 16 of 0.3 eV or more) and 0.42 eV (42% of a typical shift of 1 eV) in 38 lines counted from another element's or from a metal's Fermi level. Our marks are 25% with nine right signs in ten for each of the first two groups, and 0.5 eV for the third. By those, the first misses. Without GeO₂'s values, whose miss led us to change Ge's PAW file, the first group was 0.29 eV (26.6%) off, and the first misses. 49 more measured values have no calculated one. A measured peak's assignment to a bonding is itself often inferred, and some were measured on another shell, as Ga's and Ge's 3d. As a test of the frozen core, HSE06's shifts between gas molecules were set against all-electron ΔSCF in PySCF: Ta 4f was, in one shift, 0.02 eV (1%) too small. The oxide's binding energies include this model's interface dipole, and are probably too high: against 18 measurements, such stacks' barriers for electrons in our DFT code's HSE06 were 0.8 eV off on average (25%) with oxidised interfaces and 1.3 eV (42%) with stoichiometric ones, mostly too low. In r²SCAN, in two stacks on Ru, a 4 × 4 mesh of k-points lowered the metal's line by 0.12 to 0.13 eV, which can be most of a metal atom's shift, and six of the oxide's by up to 0.06 eV (6% of a shift of 1 eV). In four stacks, twice the area moved eight of the oxide's lines by −0.07 to +0.12 eV. It raised most those whose hole draws part of an electron into the oxide, as happens where the barrier is low. ", "conventions": "A shift is positive where the binding energy is higher, and counts from a layer's mean line in the clean stack: Ta 4f from that of the electrode. A mean line is that of the layer's regular inner atoms, with their mean initial state and the mean screening of up to three of them. In the oxide they are those 3 to 5.5 Å from the metal, which screens them more than it would a thick film, and so unevenly that this zero is uncertain by a few tenths of an eV. A shift's initial-state part is that of the core's Kohn–Sham level in the ground state, and its final-state part is the rest, which comes from how the hole is screened. Each binding energy is calculated as a difference from the same line in a gas. A shift uses no measured value. Bader charges are our DFT code's, in r²SCAN, without the hole. Atoms keep their numbers in the clean stack. A depth counts from the plane that divides two layers, which an interface's own atoms can lie on either side of.", "mean_lines": [{"line": "Ta 4f", "layer": "electrode", "inner_atoms": 13, "of_which_a_hole_counts_in_the_mean": 1, "shift_eV": "the zero", "Ta 4f binding energy from the Fermi level, less that of gaseous TaF₅ from the vacuum, eV": {"r²SCAN": -11.98, "LAK": -11.84, "PBEsol": -11.6}, "standard_deviation_of_their_initial_state_shifts_in_PBEsol_eV": 0.02}], "atoms_with_a_hole": [{"atom": "Ta125", "place": "in the electrode's outer plane at interface 1", "bonds_angstrom": {"O135": 2.195, "C114": 2.198, "C91": 2.201, "C122": 2.229, "C113": 2.279, "C121": 2.3}, "bader_charge": 2.14, "Ta 4f shift, eV": {"r²SCAN": 0.16, "LAK": 0.15, "PBEsol": 0.14}, "parts_of_PBEsol's_shift_eV": {"initial_state": 0.17, "final_state": -0.03}, "Ta 4f binding energy from the Fermi level, less that of gaseous TaF₅ from the vacuum, eV": {"r²SCAN": -11.82, "LAK": -11.69, "PBEsol": -11.46}}, {"atom": "Ta22", "place": "in the electrode's outer plane at interface 2", "bonds_angstrom": {"C40": 2.164, "C18": 2.241, "C10": 2.251, "C2": 2.284, "C11": 2.29, "Hf296": 3.079}, "bader_charge": 1.66, "Ta 4f shift, eV": {"r²SCAN": -0.39, "LAK": -0.41, "PBEsol": -0.35}, "parts_of_PBEsol's_shift_eV": {"initial_state": -0.35, "final_state": 0.0}, "Ta 4f binding energy from the Fermi level, less that of gaseous TaF₅ from the vacuum, eV": {"r²SCAN": -12.37, "LAK": -12.25, "PBEsol": -11.95}}, {"atom": "Ta12", "place": "in the electrode's outer plane at interface 2", "bonds_angstrom": {"C30": 2.048, "C18": 2.218, "C2": 2.223, "C8": 2.256, "C7": 2.305}, "bader_charge": 1.92, "Ta 4f shift, eV": {"r²SCAN": -0.23, "LAK": -0.25, "PBEsol": -0.21}, "parts_of_PBEsol's_shift_eV": {"initial_state": -0.21, "final_state": 0.0}, "Ta 4f binding energy from the Fermi level, less that of gaseous TaF₅ from the vacuum, eV": {"r²SCAN": -12.21, "LAK": -12.1, "PBEsol": -11.81}}, {"atom": "Ta72", "place": "4.4 Å into the electrode from the electrode's outer plane at interface 2", "bonds_angstrom": {"C38": 2.197, "C90": 2.21, "C60": 2.249, "C61": 2.25, "C69": 2.266, "C68": 2.272}, "bader_charge": 2.03, "Ta 4f shift, eV": {"r²SCAN": -0.01, "LAK": 0.0, "PBEsol": -0.01}, "parts_of_PBEsol's_shift_eV": {"initial_state": -0.01, "final_state": 0.0}, "Ta 4f binding energy from the Fermi level, less that of gaseous TaF₅ from the vacuum, eV": {"r²SCAN": -11.99, "LAK": -11.85, "PBEsol": -11.61}}], "agreement_of_the_functionals_on_those_shifts": {"margin": 0.1, "all methods": {"on_each_atom's_sign": {"agree": 3, "disagree": 0, "too_close_to_tell": 1}, "on_each_pair's_order": {"agree": 6, "disagree": 0}}, "LAK against r²SCAN": {"on_each_atom's_sign": {"agree": 3, "disagree": 0, "too_close_to_tell": 1}, "on_each_pair's_order": {"agree": 6, "disagree": 0}, "mean_difference": -0.01, "mean_absolute_difference_as_percent_of_the_mean_size": 7.6, "mean_absolute_difference_in_changes_between_atoms_as_percent_of_their_mean_size": 5.3}, "PBEsol against r²SCAN": {"on_each_atom's_sign": {"agree": 3, "disagree": 0, "too_close_to_tell": 1}, "on_each_pair's_order": {"agree": 6, "disagree": 0}, "mean_difference": 0.01, "mean_absolute_difference_as_percent_of_the_mean_size": 10.1, "mean_absolute_difference_in_changes_between_atoms_as_percent_of_their_mean_size": 10.7}}, "PBEsol's initial-state shifts of all the Ta atoms, with no hole": [{"layer": "electrode", "bonded_to": "five C", "atoms": 2, "mean_eV": -0.18, "range_eV": [-0.21, -0.16]}, {"layer": "electrode", "bonded_to": "six C", "atoms": 39, "mean_eV": -0.03, "range_eV": [-0.11, 0.09]}, {"layer": "electrode", "bonded_to": "five C and one Hf", "atoms": 1, "mean_eV": -0.35}, {"layer": "electrode", "bonded_to": "five C and one O", "atoms": 23, "mean_eV": 0.06, "range_eV": [-0.06, 0.18]}], "median minutes for one hole on 32 CPUs, with each functional starting from the last one's orbitals": {"PBEsol": 15.1, "r²SCAN": 38.0, "LAK": 14.1}, "run_times": ["single points of the ground state in VASP, in PBEsol, then r²SCAN, then LAK (310 atoms): 1,476 s on 32 vCPUs (AMD EPYC).", "single points with a core hole in VASP, in PBEsol, then r²SCAN, then LAK, 4 runs (310 atoms): 2,770 to 5,876 s each on 32 vCPUs (AMD EPYC)."]}